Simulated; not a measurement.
{"formula": "CrS2IO8", "space_group": "C2/m", "property": "magnetic ground state among collinear orders", "method": {"name": "r²SCAN+U (U = 1 eV on Cr)", "program": "dft", "known_error": "On oxides and halides with a U in our tests, it told rightly whether a magnet has a net moment or is an antiferromagnet in 158 of 184, missed measured ordered moments by 0.3 μB on average, and gave an order to 10 of 11 that really have none. Its competing phases and elements may have used any of our builds. Put on one zero, their energies agreed within 0.13 meV per atom in nine of ten, but about one magnetic run in fifty ended in another state."}, "notes": ["The moments are spins alone, and a site's is that within a sphere whose radius is about 0.4 of its atom's shortest bond.", "The values with spin–orbit coupling rest on a further run, with no atom moved and the spins started along c. All the others leave it out.", "In our tests on oxides, the gap in r²SCAN with a U missed measured ones by 0.5 eV on average, and was about as often too wide as too narrow.", "With spin–orbit coupling a gap in r²SCAN+U is usually too narrow, so it needn't be nearer the real one than the gap without."], "caution": "Some of these results are doubtful; see the notes after them.", "values": {"magnetic_order": "antiferromagnetic", "kind_of_order_is_decided_in_this_method": true, "net_moment_μB_per_formula_unit": 0.0, "site_moments_μB": {"Cr": [2.42, -2.42]}, "with_spin_orbit": {"sizes_of_spin_moments_μB": {"Cr": 2.42}}, "without_it_on_the_same_k_points": {"sizes_of_spin_moments_μB": {"Cr": 2.42}}, "list_of_orders": [{"order": "the ground state's order (spins opposed in half of the Cr–Cr pairs at 4.99 Å and none at 8.86 Å)", "energy_meV_per_magnetic_atom": -5.9}, {"order": "spins opposed in half of the Cr–Cr pairs at 4.99 Å and all at 8.86 Å", "energy_meV_per_magnetic_atom": -5.8}, {"order": "spins opposed in all of the Cr–Cr pairs at 4.99 Å and all at 8.86 Å", "energy_meV_per_magnetic_atom": -0.8}, {"order": "spins opposed in all of the Cr–Cr pairs at 4.99 Å and none at 8.86 Å", "energy_meV_per_magnetic_atom": -0.8}, {"order": "parallel spins", "energy_meV_per_magnetic_atom": 0}]}, "structure": {"cell": {"a": 8.548, "b": 5.152, "c": 8.863, "beta": 101.97}, "sites": [["Cr", "2a", 0, 0, 0], ["S", "4i", 0.3133, 0, 0.8195], ["I", "2c", 0, 0, 0.5], ["O", "4i", 0.2002, 0, 0.9231], ["O", "4i", 0.2381, 0, 0.6539], ["O", "8j", 0.0843, 0.267, 0.1537]], "relaxed_in": "r²SCAN+U (U = 1 eV on Cr)", "starting_structure": "a calculated one from the Alexandria database"}, "ground_state": {"method": "r²SCAN+U", "program": "dft", "energy_above_hull_meV_per_atom": 48}, "notes_on_the_results": {"notes": ["By their coarse meshes of k-points, the list's energies can be several meV off.", "Spins are opposed in half of the Cr–Cr pairs at 4.99 Å and in all at 5.15 Å. The spins form alternating (110) layers, 4.4 Å apart.", "This is the lowest state found from seven collinear starts. The list's distances and energies, per Cr, are from rougher runs with fewer k-points, on the structure relaxed from parallel spins. With the full k-points, and relaxed only where that promised a gain, this state lies 5.9 meV per Cr below parallel spins. Relaxing this order promised next to no gain, so its structure is the one to which the parallel start relaxed. The list leaves out further states, from 0.0 up."]}}